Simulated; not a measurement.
{"formula": "La2MnPd9", "space_group": "P4/mmm", "property": "electric field gradients and quadrupole couplings", "method": {"name": "r²SCAN", "program": "dft", "known_error": "In our tests on 74 crystals, none a known magnet or with a U, 83 quadrupole couplings lay typically 10% from the measured ones, but small ones can be far off, and in four salts with nearly degenerate d orbitals Fe's Mössbauer splittings were mostly 1.6 to 3 times too large."}, "notes": ["The gradients are those of the magnetic state, whose order, uneven filling of the orbitals or slight distortion can give a site a gradient or an asymmetry that the structure's symmetry forbids.", "The remaining notes are on the crystal's structure and ground state.", "r²SCAN can give a metal moments that are too large, or that the real one lacks, and can choose the wrong order."], "caution": "Some of these results are doubtful; see the notes after them.", "structure": {"cell": {"a": 4.158, "c": 12.056}, "sites": [["La", "2g", 0, 0, 0.3217], ["Mn", "1a", 0, 0, 0], ["Pd", "1c", 0.5, 0.5, 0], ["Pd", "2e", 0, 0.5, 0.5], ["Pd", "2h", 0.5, 0.5, 0.3263], ["Pd", "4i", 0, 0.5, 0.1486]], "relaxed_in": "r²SCAN", "starting_structure": "a calculated one from the Alexandria database"}, "values": {"sites": null}, "ground_state": {"method": "r²SCAN", "program": "dft", "energy_above_hull_meV_per_atom": 31, "magnetic_order": "antiferromagnetic", "kind_of_order_is_decided_in_this_method": false}, "notes_on_the_results": {"notes": ["The gradients are for atoms at rest. Vzz is the tensor's principal value of largest size, in 10²¹ V/m², and η its asymmetry. C_Q is the size of eQVzz/h, for ⁵⁵Mn, which has spin 5/2 and Q = +330 mb (Stone, IAEA, INDC(NDS)-0833, 2021). A site's number counts its element's sites in the structure's order. None is given as a value, since a gradient at Mn didn't settle.", "The gradient at Mn didn't settle, since its Vzz of about −0.14 changes by 0.04 on a coarser mesh of k-points.", "Vzz at other sites: La −1.09, Pd1 −2.66, Pd2 −12.8, Pd3 −14.2, Pd4 −9.06.", "At another element's site that isn't called unsure, a coarser mesh of k-points may change the gradient by up to a quarter, or by 0.04 × 10²¹ V/m² where it is small.", "The remaining notes are on the crystal's structure and ground state.", "The magnetic order is undecided, since the lowest states are too close to rank with confidence."]}, "run_times": {"this_property": ["r²SCAN single point with electric field gradients, 2 runs (24 atoms, spin-polarised): 1.9 min (192 k-points) and 2.6 min (480 k-points) on 16 vCPUs (Intel Xeon)."]}}